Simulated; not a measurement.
{"formula": "SiO2", "space_group": "P3_221", "property": "surface energy and band edges", "of": {"face": "(1 0 -1 0)", "termination": "Si, with O at 0.24 Å beneath it as cut"}, "method": {"name": "r²SCAN on a slab, with HSE06 for the band edges that are marked so", "program": "dft", "known_error": "In our tests on ten faces, ionisation energies were on average 0.4 eV off in HSE06 and 0.8 in r²SCAN, and up to 1.1 and 1.7 too low (MgO), and seven faces' affinities 0.3 and 0.4 eV off on average, and up to 0.9 and 1.2; the surface energy is untested."}, "notes": ["The band edges are the crystal's own, and leave out the face's states in the gap.", "The cut breaks 15.0 Si–O (1.62 Å) bonds per nm², for the two new faces together.", "The slab is bare and stoichiometric. A learned potential (PET-OMat) chose its cut and starting positions, from which r²SCAN relaxed it, with its middle held. A reconstruction may have been missed.", "The remaining notes are on the crystal's structure and ground state.", "The gap in r²SCAN is typically 20 to 30% too narrow, by our tests."], "caution": "Some of these results are doubtful; see the notes after them.", "structure": {"cell": {"a": 4.922, "c": 5.417}, "sites": [["Si", "3a", 0.4692, 0, "2/3"], ["O", "6c", 0.1446, 0.7313, 0.5485]], "relaxed_in": "r²SCAN", "starting_structure": "a measured one from the Crystallography Open Database", "slab": {"atoms": 45, "thickness_A": 21.3, "surface_cell": {"a": 4.92, "b": 5.42, "gamma": 90.0}}}, "values": {"surface_energy_J_per_m2": 2.35, "ionisation_energy_eV": 10.13, "electron_affinity_eV": 3.53, "ionisation_energy_hse06_eV": 11.04, "electron_affinity_hse06_eV": 3.26, "gap_at_face_eV": 4.42, "filled_surface_states_above_valence_top_eV": 1.88, "empty_surface_states_below_conduction_bottom_eV": 0.3, "tensile_surface_stress_averaged_over_directions_N_per_m": -0.3, "outer_atoms_move_out_from_slab_middle_A": {"Si": -0.68}}, "measured": ["Measured on SiO2 (amorphous): electron affinity 0.9 eV (300 K, approximate).", "Measured on SiO2 (phase not stated): electron affinity 0.9 eV.", "Measured on SiO2 (amorphous): ionisation energy 9.4 eV.", "Measured: surface energy 1.03 J/m² (quartz, single crystal, (10-10) face, fracture surface energy, may include dissipation, double cantilever beam cleavage).", "Measured: surface energy 1.03 J/m² (quartz, single crystal, (10-10) face, fracture surface energy)."], "ground_state": {"method": "r²SCAN", "program": "dft", "energy_above_hull_meV_per_atom": 0, "magnetic_order": "none"}, "notes_on_the_results": {"notes": ["Relaxing forms new Si–O bonds of 1.62 Å in place of severed ones.", "It moves Si atoms by up to 1.7 Å, so the values are of a face that has rearranged, and may no longer end as it was cut.", "Those states suggest that broken Si–O bonds are left dangling, and a face that rebonds can have a far lower energy and other band edges.", "The gap is wider than any in our tests, so the band edges may be off by more than in those."]}, "run_times": {"this_property": ["The learned potential PET-OMat, first guess at the structure, which DFT may not use (9 atoms): 11 s on 4 vCPUs (Intel Xeon).", "The learned potential PET-OMat, screening and relaxations of candidate slabs, 3 runs (at most 128 atoms): from 1.9 min (1 face) to 16 min (15 faces) on 16 vCPUs (AMD EPYC), summing to 20 min.", "r²SCAN relaxation in a fixed cell, 6 runs (cell with vacuum): from 31 s (27 atoms, 16 k-points, 8 steps) to 2.2 min (54 atoms, 16 k-points, 6 steps) on 16 vCPUs (AMD EPYC), summing to 6.7 min.", "r²SCAN single point, 4 runs (cell with vacuum): from 10 s (36 atoms, 15 k-points) to 19 s (54 atoms, 15 k-points) on 16 vCPUs (AMD EPYC), summing to 54 s.", "r²SCAN single point, 8 runs: from 3 s (9 atoms, 5×5×5 k-mesh) to 27 s (27 atoms, 20 k-points, cell with vacuum) on 4 vCPUs (AMD EPYC), summing to 2.1 min.", "r²SCAN single point with band energies, 3 runs (cell with vacuum): from 38 s (36 atoms, 25 k-points, bands at 24 k-points) to 71 s (54 atoms, 15 k-points, bands at 26 k-points) on 16 vCPUs (AMD EPYC), summing to 2.6 min.", "r²SCAN single point with band energies, 2 runs (9 atoms, bands at 1 k-point): 3 s (4×4×4 k-mesh) and 3 s (72 k-points) on 4 vCPUs (AMD EPYC).", "HSE06 single point with band energies (9 atoms, 4×4×4 k-mesh, bands at 3 k-points): 9 s on 16 vCPUs (AMD EPYC).", "HSE06 single point, 3 runs (9 k-points, cell with vacuum): from 50 s (27 atoms) to 2.6 min (36 atoms) on 16 vCPUs, summing to 5.7 min.", "Together these used 9.8 vCPU-hours.", "These runs were for 3 cuts of its faces together."]}}